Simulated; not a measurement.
{"formula": "LaSnTe", "space_group": "I4/mmm", "property": "Bader charges", "method": {"name": "r²SCAN+rVV10, with Bader's analysis of the density", "program": "our DFT code", "known_error": "In our tests on over 100 crystals, our DFT code's and VASP's mean charges of an element differed by 0.01 e in the median, and by about 0.3 e at most, in perchlorates, where our DFT code's match a calculation with all the electrons."}, "notes": ["A Bader charge is not an oxidation state: in a salt it's usually smaller, and in an alloy it also counts how the atoms share the space.", "Our own script averages the atoms' charges, and gives any maximum of the density on a bond between two like atoms of a non-metal or metalloid to those atoms.", "Electrons between the atoms, as in an electride, count as an atom's unless the density has a maximum there.", "The values leave out spin–orbit coupling."], "structure": {"cell": {"a": 4.364, "c": 19.805}, "sites": [["La", "4e", 0, 0, 0.142], ["Sn", "4c", 0, 0.5, 0], ["Te", "4e", 0, 0, 0.312]], "relaxed_in": "r²SCAN+rVV10", "starting_structure": "a calculated one from the Alexandria database"}, "values": {"mean_charges_e": {"La": 1.6, "Sn": -0.48, "Te": -1.12}, "mean_basin_volumes_Å3": {"La": 23.1, "Sn": 32.7, "Te": 38.5}}, "ground_state": {"method": "r²SCAN+rVV10", "program": "our DFT code", "energy_above_hull_meV_per_atom": 54, "magnetic_order": "none"}, "run_times": {"this_property": ["Our DFT code, r²SCAN+rVV10 single point with Bader charges (6 atoms, 512 k-points): 29 s on 4 vCPUs (Intel Xeon)."]}}